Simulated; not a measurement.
{"step": "TiF4* + Al* → TiF3* + AlF*", "face": "Al₃Ti(110)", "about": "Part of a network of reactions for the thermal atomic layer deposition of Al3Ti on itself. The slab was cut from the crystal at rev-vdW-DF2's lattice (a = 3.833, c = 8.610 Å), and is 8.1 Å thick, with its lowest 57% of atoms held and Al outermost. In rev-vdW-DF2 it had the lowest surface energy of 23 endings of 9 low-index faces that aren't polar, each in its smallest cell, at chemical potentials midway between those of the film's equilibria with its two neighbouring solids. In rev-vdW-DF2's tests of this slab with Cl, CO and an adatom, a finer k-mesh than the energies' moved an energy of adsorption by up to 0.03 eV (1.9%), a wider cell (where the site was the same) by 0.007 eV (0.5%), and more held layers by 0.07 eV (4.5%), where the percentages are of those energies' mean size.", "method": "Plane-wave PAW DFT in our DFT code. rev-vdW-DF2 made the structures and vibrations, from starts that learned potentials proposed, and r²SCAN+rVV10, optB88-vdW and RPBE are single points on those structures. optB88-vdW is close kin to rev-vdW-DF2, so their agreement shows little, and RPBE has no dispersion, so it binds large fragments too weakly. A star marks what is adsorbed. Each fragment is alone in its cell on a clean face, where a film that grows is crowded and rough. Energies are electronic, with no zero-point energy unless they say so. The slab is Al66Ti18, with its lowest 48 atoms held, in a cell of 1.40 nm² by 25 Å, with a dipole correction. Its k-mesh is 2×2 shifted for structures and 3×3 shifted for energies, which are extrapolated from a Gaussian smearing of 0.2 eV. Each energy had a search for lower electronic states. rev-vdW-DF2's also tested for a magnet, and the other methods have spin only where it found one. Wavenumbers are with the slab held still, so by the reduced mass the stretch of a bond to one of its atoms is too low, by up to about half where that atom is much the lighter. Reactants and products are each at their lowest found, and apart, from runs that aren't among those timed here. For a metal complex that any cycle doses, a whole silane, H2, O2, O3 and N2O, that is only among the forms in which it lands from the gas. Atoms count as bonded within 1.22 times the sum of their covalent radii plus 0.1 Å, and hollows of different stacking aren't told apart.", "search": "The learned potential PET-MAD began 18 scans and 40 guesses with the bonds half made, and refined the lowest, which it also tried at 24 other places. Another learned potential climbed from 32 copies of the lowest tops. DFT tried 3 of the lowest paths, and a lower one may exist. Moves between sites and conformers are taken to be faster than the step. One calculator jumped between all these structures, which is the likely cause of any warning on its trajectory's energy.", "known_errors": ["Against 15 barriers of small molecules on Ru, Rh, Ir and NiAl, derived from measurements (three are those of functionals that match molecular beams, one of them RPBE), the mean absolute error was 0.41 eV (46% of the mean size) in rev-vdW-DF2, 0.50 (55%) in r²SCAN+rVV10, 0.35 (39%) in optB88-vdW and 0.16 (18%) in RPBE. On average rev-vdW-DF2 put the 7 from the gas 0.56 eV (77%) too low, the 5 splittings on the surface 0.29 eV (31%) too low and the 3 recombinations 0.28 eV (22%) too high. In rev-vdW-DF2, 29 differences between them of over 0.2 eV (0.87 on average) were 58% off, and 86% had the right sign. So rev-vdW-DF2 missed our pass mark (0.2 eV and 25%, with differences under 50% off and 85% right in sign). RPBE met it. Trends between faces are barely tested. No measured case had a halogen, a precursor or a large ligand, or was on Mo or a silicide.", "In all 26 whole reactions that were checked against tabulated enthalpies (of metal halides, carbonyls and RuO₄), all four methods put the way from the gaseous precursor to the film too far uphill, by a mean 1.6 to 1.9 eV a molecule (47% to 57% of the mean size). Their spread doesn't show this error, and how it's shared among the steps is unknown.", "A random 162 steps were searched again on PET-MAD alone, about three times as hard and from another seed. In rev-vdW-DF2 its top was over 0.1 eV lower (about 14% of a typical barrier) in 24, and that much higher in 11. Only 10 of the lower ones were converged saddles that lead to the products, and those were at most 0.5 eV lower.", "As a test of the program alone, VASP made r²SCAN+rVV10 single points on the same structures for 1099 steps of smaller fragments without spin. Its barriers differed from our DFT code's by a mean 0.004 eV (0.6% of their mean size), and by at most 0.03."], "outcome": "The top is a saddle that was converged on DFT's forces, with a negative curvature along its mode. DFT relaxations from its two sides gave the structures before and after it. Those could stop at 0.05 eV/Å, so either may be a shelf and no true minimum. It's the highest point of a path of several stages, not all of which DFT followed.", "top_above_the_reactants_eV": {"rev-vdW-DF2": 0.89, "r²SCAN+rVV10": 0.82, "optB88-vdW": 0.89, "RPBE": 0.87, "range": "0.07 eV, 8% of their mean size (0.07 eV without RPBE)"}, "reaction_energy_eV": {"rev-vdW-DF2": 0.52, "r²SCAN+rVV10": 0.44, "optB88-vdW": 0.53, "RPBE": 0.37, "range": "0.16 eV, 34% of their mean size (0.09 eV without RPBE)", "signs": "agree"}, "rates": {"about": "By transition-state theory, at kT/h over the highest in free energy of the top and the two sides, with no tunnelling, diffusion or count of equivalent paths. Where two fragments meet, a constant is per site, and is to be multiplied by both coverages. The adsorbate's atoms vibrate harmonically on a rigid slab, with imaginary modes and those under 50 cm⁻¹ raised to that, which understates the entropy of what is loosely bound.", "°C": [200, 300, 400], "forward": {"rev-vdW-DF2_zero_point_change_to_the_top_eV": -0.01, "rev-vdW-DF2_prefactor_over_the_top_at_300_°C_per_s": "8.2e+12", "log10_rate_constant_per_s": {"rev-vdW-DF2": [3.5, 5.2, 6.3], "r²SCAN+rVV10": [4.3, 5.8, 6.9], "optB88-vdW": [3.6, 5.2, 6.4], "RPBE": [3.7, 5.4, 6.5], "range": [0.8, 0.6, 0.6], "range_without_RPBE": [0.8, 0.6, 0.6]}}, "backward": {"rev-vdW-DF2_zero_point_change_to_the_top_eV": 0.0, "rev-vdW-DF2_prefactor_over_the_top_at_300_°C_per_s": "7.1e+11", "log10_rate_constant_per_s": {"rev-vdW-DF2": [7.9, 8.5, 9.0], "r²SCAN+rVV10": [7.9, 8.6, 9.1], "optB88-vdW": [8.0, 8.7, 9.2], "RPBE": [6.6, 7.5, 8.1], "range": [1.4, 1.2, 1.1], "range_without_RPBE": [0.1, 0.2, 0.2]}}}, "in_rev-vdW-DF2": {"apart": {"TiF4*": "Ti to 4 Al and 1 Ti; F to 1 Al (×4)", "Al*": "Al to 5 Al", "AlF*": "Al to 4 Al and 1 Ti", "TiF3*": "Ti to 4 Al and 1 Ti; F to 1 Al (×3)"}, "along_the_path": {"before": {"eV_against_the_top_on_the_structures_mesh": -0.3, "parting_Ti1–F2_Å": 2.05, "forming_F2–Al6_Å": 1.85, "bonded": "Ti to 4 Al and 1 Ti; F to 1 Al (×3); Al to 4 Al and 1 Ti"}, "top": {"eV_against_the_top_on_the_structures_mesh": 0.0, "parting_Ti1–F2_Å": 2.9, "forming_F2–Al6_Å": 1.71, "bonded": "Ti to 4 Al and 1 Ti; F to 1 Al (×3); Al to 3 Al and 1 Ti"}, "after": {"eV_against_the_top_on_the_structures_mesh": -0.31, "parting_Ti1–F2_Å": 5.53, "forming_F2–Al6_Å": 1.67, "bonded": "Ti to 4 Al and 1 Ti; F to 1 Al (×3); Al to 4 Al and 1 Ti"}}, "at_the_top": {"bonds_to_the_slab_Å": {"Ti1–Ti(s)": [2.63], "Ti1–Al(s)": [2.83, 2.84, 2.91, 2.97], "F3–Al(s)": [1.86], "F4–Al(s)": [1.88], "F5–Al(s)": [1.84], "Al6–Al(s)": [2.62, 2.64, 2.72], "Al6–Ti(s)": [2.79]}, "own_bonds_Å": {"Ti1–F3": 2.03, "Ti1–F4": 2.02, "Ti1–F5": 2.0, "F2–Al6": 1.71}, "bader_charge_e": -1.84, "bader_charges_e": {"Ti1": 1.21, "F2": -0.91, "F3": -0.85, "F4": -0.87, "F5": -0.86, "Al6": 0.42}, "work_function_eV": {"clean": 4.3, "with_it": 4.51}, "d_band_centre_of_the_bonded_atoms_when_clean_eV": 1.23, "moment_of_the_cell_μB": 0.61, "largest_move_of_a_slab_atom_Å": 0.22, "wavenumbers_cm-1": "98i 96 106 123 126 154 185 192 198 219 238 276 301 340 386 419 451 699", "structure_Å": "Ti1 0.00 0.00 1.36; F2 2.65 0.36 2.48; F3 -1.50 -1.30 1.81; F4 -1.23 1.51 1.88; F5 1.07 -1.64 1.80; Al6 3.70 0.13 1.15; Ti(s) -0.11 0.08 -1.27; Al(s) -1.55 -2.02 0.10; Al(s) 1.31 2.27 -0.04; Al(s) 1.31 -2.14 0.04; Al(s) -1.46 2.21 0.16; Ti(s) 5.26 0.12 -1.16; Al(s) 2.55 0.07 -1.31; Al(s) 3.97 -2.22 -0.02; Al(s) 3.97 2.45 -0.04"}}, "doubts": ["Some of these results are doubtful; see the notes after them."], "notes_on_the_results": {"doubts": ["TiF3* has a moment in r²SCAN+rVV10 that differs from rev-vdW-DF2's by over 2 μB, so that energy may include the slab's own magnetism.", "The top has a moment in r²SCAN+rVV10 that differs from rev-vdW-DF2's by over 2 μB, so that energy may include the slab's own magnetism."]}, "run_times": ["a search for a fragment's poses with the learned potential PET-MAD (89 atoms): 712 s on 16 vCPUs (Intel Xeon).", "a search for a step's saddles with the learned potential PET-MAD (90 atoms): 1,421 s on 16 vCPUs (Intel Xeon).", "rev-vdW-DF2 search for a saddle and its ends in our DFT code, with the learned potential PET-MAD choosing the steps, 2 runs (90 atoms): 928 to 1,144 s each on 16 vCPUs (AMD EPYC).", "rev-vdW-DF2 relaxation of a slab in our DFT code (84 atoms): 22 s on 16 vCPUs (AMD EPYC).", "rev-vdW-DF2 single point on a slab in our DFT code, with a search for lower electronic states, 3 runs (84 to 90 atoms): 16 to 386 s each on 16 vCPUs (AMD EPYC, Intel Xeon).", "r²SCAN+rVV10 single point on a slab in our DFT code, with a search for lower electronic states, 2 runs (84 to 90 atoms): 87 to 1,056 s each on 16 vCPUs (AMD EPYC).", "optB88-vdW single point on a slab in our DFT code, with a search for lower electronic states, 2 runs (84 to 90 atoms): 23 to 220 s each on 16 vCPUs (AMD EPYC, Intel Xeon).", "RPBE single point on a slab in our DFT code, with a search for lower electronic states, 2 runs (84 to 90 atoms): 21 to 120 s each on 16 vCPUs (AMD EPYC).", "searches for saddles and their ends with a learned potential, and not DFT (90 atoms): 27 s on one shared H100.", "rev-vdW-DF2 force constants of an adsorbate by finite differences in our DFT code (90 atoms): 606 s on 16 vCPUs (AMD EPYC)."]}